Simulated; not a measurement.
{"formula": "K3LiSi4", "space_group": "Pnma", "property": "elastic stiffness", "method": {"name": "r²SCAN, from the stresses under strains of about 1% with the atoms relaxed, at 0 K", "program": "dft", "known_error": "In our tests of r²SCAN on semiconductors and insulators without moments, the bulk modulus was typically 6% from the measured one (167 crystals), and the shear modulus 4%, mostly too high (57)."}, "notes": ["The constants are the independent ones, in Voigt's notation, with x along a and y in the plane of a and b.", "The first three moduli are a polycrystal's, as Hill's means of Reuss's and Voigt's bounds, and they give the sound speeds and the Debye temperature. The hydrostatic bulk modulus is a single crystal's, in the limit of zero pressure. The minimum conductivity is Cahill's estimate of what vibrations alone would carry in the same solid fully disordered, at high temperature, and isn't the crystal's.", "An elastically stable crystal can still have unstable vibrations.", "The remaining notes are on the crystal's structure and ground state.", "The gap in r²SCAN is typically 20 to 30% too narrow, by our tests."], "structure": {"cell": {"a": 7.636, "b": 9.715, "c": 12.281}, "sites": [["K", "4c", 0.1529, 0.25, 0.4006], ["K", "8d", 0.1559, 0.054, 0.6933], ["Li", "4a", 0, 0, 0], ["Si", "4c", 0.0124, 0.25, 0.916], ["Si", "4c", 0.1387, 0.25, 0.0982], ["Si", "8d", 0.2162, 0.6285, 0.4507]], "relaxed_in": "r²SCAN", "starting_structure": "a calculated one from the Materials Project"}, "values": {"bulk_modulus_GPa": 19.9, "shear_modulus_GPa": 8.0, "young_modulus_GPa": 21.3, "poisson_ratio": 0.32, "elastically_stable": true, "elastic_constants_GPa": {"C11": 37.2, "C12": 11.7, "C13": 11.3, "C22": 34.5, "C23": 13.7, "C33": 34.1, "C44": 4.3, "C55": 9.9, "C66": 6.1}, "density_g_per_cm3": 1.72, "hydrostatic_bulk_modulus_GPa": 19.9, "bulk_modulus_bounds_GPa": [19.9, 19.9], "shear_modulus_bounds_GPa": [7.4, 8.7], "universal_anisotropy_index": 0.83, "bulk_over_shear_modulus": 2.47, "young_moduli_along_x_y_z_GPa": [31.7, 27.5, 27.3], "linear_compressibilities_along_x_y_z_per_TPa": [16.4, 16.6, 17.2], "longitudinal_sound_speed_km_per_s": 4.21, "transverse_sound_speed_km_per_s": 2.16, "mean_sound_speed_km_per_s": 2.42, "debye_temperature_K": 236, "minimum_lattice_thermal_conductivity_W_per_m_K": 0.51}, "ground_state": {"method": "r²SCAN", "program": "dft", "energy_above_hull_meV_per_atom": 4, "magnetic_order": "none"}, "run_times": {"this_property": ["r²SCAN relaxation in a fixed cell for the elastic constants, 7 runs (32 atoms, 24 k-points): from 18 s to 29 s (both of those: 4 steps) on 16 vCPUs (AMD EPYC), summing to 2.5 min."]}}